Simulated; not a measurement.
{"material": "amorphous Al₅₇Si₃₁Mg₁₂ oxide", "family": "silicate glasses and oxynitrides", "design": {"base": "Al", "second": "Si", "second_percent": 31, "third": "Mg", "third_percent": 12, "fourth": null, "fourth_percent": 0, "nitrogen": 0}, "nominal_atomic_percent": {"Al": 21.97, "Mg": 4.62, "O": 61.46, "Si": 11.95}, "method": "One cell of this glass, which learned potentials quenched from the melt and DFT then relaxed. One cell's values scatter about the glass's. Springs kept the hot anions from pairing. So fast a quench leaves more disorder than a real glass has, and the composition may really crystallise or unmix. VASP then calculated the cells in r²SCAN+rVV10 at one k-point, without spin. A cell counts as relaxed if no force is over 0.15 eV/Å. A learned potential proposes how the ions follow a strain or a field, and directions in which it slides are pinned. That can leave one cell's modulus a fifth too high. The moduli are Voigt's averages, an upper bound. Neighbours are counted within 1.32 times the cation's usual distance to its three nearest anions, and their means are over the cations. The mean bond length averages each kind of bond's median. The formation energy is from the elements' crystals and molecules, whose runs had their own cutoff and k-meshes, with no correction. The electrons' responses are plain r²SCAN's. The spectrum is of independent electrons on a finer mesh, with the empty bands raised by HSE06's shift. Tauc's line is fitted where α is 30,000 to 200,000 per cm, and no gap is given where it ends well below the cells' lowest transitions. The index is at 633 nm, from ε∞ in a finite field, with that spectrum's dispersion.", "check_against_measurements": {"summary": "Against measurements on dense films and bulk glasses of oxides and oxynitrides, this method's mean error, and its root-mean-square error in a change, were: density 1% low and 5% (45 cases); Young's modulus 18% low and 21% (29 cases); index 1% high and 3% (34 cases); dielectric constant κ 3% low and 37% (76 cases); Tauc gap 13% low and 23% (31 cases, and 1 with no value). Over amorphous materials of all sorts, they were 1% high and 2% for 50 bond lengths, and 1% high and 13% for 53 coordination numbers. No formation energy or thermal conductivity was compared.", "properties": {"density": {"bar": "met", "least_change_taken_as_resolved": "12%"}, "Young's modulus": {"bar": "missed, with an error in a change of 21% (23% among films), against a bar of 11% and 64% for predicting no change", "least_change_taken_as_resolved": "26%"}, "refractive index": {"bar": "missed, with an error in a change of 4.1% among films, against a bar of 3.5% and 19% for predicting no change", "least_change_taken_as_resolved": "7%"}, "dielectric constant κ": {"bar": "missed, with an error in a change of 37% (45% among films), against a bar of 15% and 90% for predicting no change", "least_change_taken_as_resolved": "57%"}, "Tauc gap": {"bar": "missed, with an error in a change of 23%, against a bar of 9% and 39% for predicting no change", "least_change_taken_as_resolved": "26%"}, "mean bond length": {"bar": "missed, with an error in a change of 2.7% among films, against a bar of 2% and 22% for predicting no change", "least_change_taken_as_resolved": "4%"}, "mean coordination number": {"bar": "missed, with an error in a change of 13% (15% among films), against a bar of 10% and 69% for predicting no change", "least_change_taken_as_resolved": "17%"}}}, "atoms_in_the_cell": {"Al": 22, "Mg": 5, "O": 62, "Si": 12}, "density_g_per_cm3": 2.894, "youngs_modulus_gpa": 112.466, "mean_coordination": 4.282, "mean_bond_length_angstrom": 1.778, "formation_energy_ev_per_atom": -3.103, "static_dielectric_constant": 6.763, "refractive_index": 1.618, "tauc_gap_ev": 5.864, "bulk_modulus_gpa": 84.745, "shear_modulus_gpa": 43.973, "electronic_dielectric_constant": 2.583, "hse06_gap_between_levels_at_gamma_ev": 5.477, "failures": [], "structure_from_the_learned_potential": {"cubic_cell_side_angstrom": 10.557, "positions_angstrom": {"Al": [[6.825, 6.369, 4.328], [7.517, 3.089, 10.354], [3.545, 9.249, 7.673], [7.93, 3.756, 4.439], [8.379, 0.055, 2.672], [4.811, 7.434, 1.931], [2.772, 6.724, 8.093], [10.517, 5.619, 9.022], [3.564, 10.374, 2.59], [4.865, 0.867, 9.905], [5.004, 4.346, 3.047], [9.211, 5.399, 6.554], [3.55, 5.996, 5.138], [8.964, 8.566, 5.073], [1.568, 4.263, 6.91], [1.857, 2.815, 1.008], [7.338, 7.822, 1.575], [10.408, 2.543, 9.113], [5.327, 6.879, 9.514], [7.208, 0.689, 5.278], [8.162, 2.322, 7.254], [6.112, 7.568, 6.586]], "Mg": [[1.44, 7.829, 10.461], [2.841, 2.782, 4.242], [1.049, 7.393, 5.781], [2.112, 8.03, 2.778], [10.087, 9.449, 0.686]], "O": [[2.388, 7.053, 4.401], [8.597, 2.35, 9.085], [10.017, 0.457, 2.127], [4.21, 5.535, 9.79], [3.99, 8.73, 2.698], [8.189, 9.338, 1.494], [0.407, 7.726, 1.661], [4.249, 2.206, 5.942], [6.341, 6.431, 8.025], [5.67, 0.056, 5.016], [9.999, 7.533, 4.034], [9.515, 3.058, 4.205], [1.576, 2.15, 2.614], [3.351, 10.303, 6.316], [0.278, 4.045, 8.276], [9.642, 5.403, 10.451], [7.046, 1.176, 2.752], [5.59, 9.114, 7.237], [9.943, 8.546, 6.56], [10.437, 5.137, 2.367], [3.554, 0.93, 3.942], [4.087, 7.78, 8.683], [9.285, 6.514, 7.997], [4.717, 5.587, 1.832], [0.411, 0.902, 4.576], [2.88, 5.603, 6.744], [3.39, 10.412, 9.082], [4.893, 2.739, 2.495], [5.341, 4.134, 7.272], [7.979, 4.247, 7.346], [4.729, 0.412, 1.345], [7.901, 8.778, 8.19], [0.778, 1.09, 9.021], [2.167, 8.161, 7.261], [1.465, 9.77, 0.148], [6.597, 4.647, 3.636], [3.033, 7.086, 1.013], [6.22, 2.012, 0.318], [5.952, 7.583, 0.448], [6.299, 7.437, 2.971], [9.808, 2.113, 6.693], [1.799, 10.059, 2.756], [1.527, 6.32, 9.243], [7.368, 2.433, 5.528], [2.553, 4.357, 1.057], [8.399, 3.525, 1.25], [3.732, 4.519, 4.207], [1.35, 3.143, 5.497], [8.407, 10.157, 4.428], [6.176, 10.307, 9.484], [2.774, 3.294, 7.819], [6.742, 4.457, 9.617], [0.224, 3.131, 0.354], [10.161, 8.459, 9.459], [7.47, 7.743, 5.48], [0.354, 5.533, 6.258], [7.432, 0.571, 7.135], [8.507, 6.66, 2.001], [8.265, 5.413, 5.087], [5.258, 6.574, 5.394], [4.983, 1.942, 8.525], [2.749, 1.624, 0.107]], "Si": [[5.785, 1.6, 1.831], [9.781, 4.332, 1.071], [10.513, 2.332, 5.248], [6.765, 9.935, 8.078], [4.238, 0.653, 5.391], [6.574, 4.765, 8.072], [9.999, 6.742, 2.548], [3.502, 5.541, 0.677], [2.012, 0.424, 9.808], [0.808, 0.751, 3.014], [9.406, 8.184, 8.087], [4.264, 2.887, 7.463]]}}, "structure_relaxed_by_dft": {"cubic_cell_side_angstrom": 10.546, "positions_angstrom": {"Al": [[6.831, 6.367, 4.316], [7.504, 3.095, 10.352], [3.539, 9.239, 7.665], [7.92, 3.755, 4.43], [8.363, 0.048, 2.662], [4.801, 7.43, 1.924], [2.779, 6.713, 8.085], [10.506, 5.609, 9.018], [3.548, 10.363, 2.579], [4.85, 0.867, 9.893], [5.0, 4.344, 3.038], [9.205, 5.4, 6.544], [3.553, 5.99, 5.131], [8.968, 8.565, 5.076], [1.568, 4.257, 6.905], [1.849, 2.814, 1.004], [7.332, 7.8, 1.578], [10.388, 2.531, 9.097], [5.331, 6.872, 9.497], [7.207, 0.686, 5.274], [8.148, 2.321, 7.245], [6.108, 7.568, 6.569]], "Mg": [[1.439, 7.819, 10.446], [2.843, 2.786, 4.232], [1.055, 7.382, 5.778], [2.109, 8.026, 2.777], [10.089, 9.436, 0.698]], "O": [[2.388, 7.044, 4.395], [8.577, 2.364, 9.077], [9.999, 0.463, 2.124], [4.213, 5.525, 9.769], [3.977, 8.723, 2.687], [8.193, 9.308, 1.495], [0.408, 7.71, 1.663], [4.247, 2.206, 5.93], [6.337, 6.431, 8.006], [5.67, 0.056, 4.999], [10.012, 7.535, 4.046], [9.507, 3.055, 4.201], [1.567, 2.152, 2.611], [3.354, 10.291, 6.308], [0.279, 4.037, 8.276], [9.633, 5.405, 10.453], [7.032, 1.169, 2.735], [5.581, 9.11, 7.227], [9.935, 8.542, 6.567], [10.44, 5.125, 2.377], [3.549, 0.933, 3.926], [4.086, 7.776, 8.677], [9.271, 6.505, 7.993], [4.706, 5.585, 1.828], [0.407, 0.894, 4.581], [2.885, 5.593, 6.735], [3.387, 10.401, 9.068], [4.872, 2.744, 2.476], [5.342, 4.129, 7.258], [7.976, 4.245, 7.33], [4.712, 0.412, 1.333], [7.89, 8.767, 8.192], [0.766, 1.078, 9.015], [2.164, 8.148, 7.255], [1.475, 9.755, 0.164], [6.588, 4.644, 3.631], [3.028, 7.082, 0.998], [6.204, 2.017, 0.309], [5.955, 7.566, 0.444], [6.282, 7.434, 2.968], [9.8, 2.112, 6.7], [1.786, 10.048, 2.76], [1.528, 6.308, 9.229], [7.366, 2.429, 5.519], [2.539, 4.357, 1.049], [8.382, 3.527, 1.264], [3.731, 4.518, 4.2], [1.354, 3.141, 5.489], [8.401, 10.147, 4.421], [6.165, 10.296, 9.488], [2.77, 3.29, 7.815], [6.739, 4.464, 9.607], [0.212, 3.119, 0.352], [10.16, 8.444, 9.463], [7.471, 7.74, 5.471], [0.36, 5.529, 6.262], [7.418, 0.572, 7.132], [8.492, 6.64, 2.051], [8.266, 5.411, 5.076], [5.257, 6.568, 5.385], [4.982, 1.935, 8.511], [2.746, 1.625, 0.103]], "Si": [[5.768, 1.6, 1.82], [9.772, 4.326, 1.081], [10.504, 2.329, 5.252], [6.753, 9.924, 8.079], [4.236, 0.65, 5.375], [6.573, 4.767, 8.056], [9.999, 6.728, 2.566], [3.496, 5.534, 0.665], [2.009, 0.419, 9.799], [0.797, 0.754, 3.015], [9.397, 8.176, 8.09], [4.261, 2.884, 7.453]]}}, "run_times": ["melt and quench on the learned potential PET-MAD-S 1.6 (with VASP's single points, to correct its pressure), 6 runs (99 to 101 atoms): 5,948 to 7,640 s each on 4 vCPUs (AMD EPYC).", "r²SCAN+rVV10 relaxation in VASP, 6 runs (99 to 101 atoms): 279 to 1,954 s each on 16 vCPUs (AMD EPYC, Intel Xeon).", "r²SCAN response to a field in VASP, 4 runs (99 to 101 atoms): 771 to 1,138 s each on 16 vCPUs (AMD EPYC, Intel Xeon).", "r²SCAN+rVV10 force constants in VASP, 4 runs (99 to 101 atoms): 491 to 721 s each on 16 vCPUs (AMD EPYC).", "r²SCAN+rVV10 elastic constants in VASP, 6 runs (99 to 101 atoms): 692 to 855 s each on 16 vCPUs (AMD EPYC, Intel Xeon).", "HSE06 levels in VASP, 4 runs (99 to 101 atoms): 109 to 119 s each on 16 vCPUs (AMD EPYC).", "r²SCAN optical spectrum in VASP, 4 runs (99 to 101 atoms): 371 to 500 s each on 16 vCPUs (AMD EPYC)."]}